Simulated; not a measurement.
{"formula": "Cu2WO4", "space_group": "P-1", "property": "relaxed structure and formation energy", "method": {"name": "r²SCAN", "program": "dft", "known_error": "On oxides and halides in our tests, it missed measured formation enthalpies by 0.07 eV per atom and volumes by 1% on average. Its competing phases and elements may have used any of our builds. Put on one zero, their energies agreed within 0.13 meV per atom in nine of ten, but about one magnetic run in fifty ended in another state."}, "notes": ["The values with spin–orbit coupling rest on a further run, with no atom moved. All the others leave it out.", "The hull is built from a list of measured and predicted phases of these elements, in the same method. Most of those were relaxed by a learned potential and then loosely by DFT, which in a few left the potential's cell as it was.", "In our tests the cohesive energies of 22 transition metals missed by 0.4 eV per atom on average, and a compound carries its elements' errors in proportion.", "A label such as Cu1 counts that element's sites, in the structure's order.", "The formation energy is relative to fcc Cu, bcc W and O₂ molecules.", "r²SCAN binds monovalent Cu in oxides too weakly against divalent Cu and the metal, by about 0.1 eV for each Cu atom in our test against measurement. So it makes Cu₂O unstable against CuO and Cu, though the real one is stable.", "r²SCAN puts Cu's and Ag's filled d levels too high, so such a compound's gap is typically 0.8 to 1.5 eV too narrow, and can close."], "caution": "Some of these results are doubtful; see the notes after them.", "structure": {"cell": {"a": 5.861, "b": 7.891, "c": 8.141, "alpha": 110.18, "beta": 95.09, "gamma": 92.99}, "sites": [["Cu", "1a", 0, 0, 0], ["Cu", "1b", 0, 0, 0.5], ["Cu", "2i", 0.1282, 0.3616, 0.048], ["Cu", "2i", 0.1429, 0.2423, 0.3368], ["Cu", "2i", 0.2192, 0.7041, 0.4012], ["W", "2i", 0.3476, 0.638, 0.7748], ["W", "2i", 0.4913, 0.072, 0.82], ["O", "2i", 0.1342, 0.6644, 0.6026], ["O", "2i", 0.139, 0.5417, 0.8756], ["O", "2i", 0.2494, 0.0651, 0.6695], ["O", "2i", 0.28, 0.8216, 0.2472], ["O", "2i", 0.2921, 0.9226, 0.9488], ["O", "2i", 0.4196, 0.287, 0.0085], ["O", "2i", 0.4341, 0.1735, 0.2867], ["O", "2i", 0.4891, 0.4537, 0.6582]], "relaxed_in": "r²SCAN", "before_relaxation": {"source": "a calculated one from the Open Quantum Materials Database", "space_group": "P1", "cell": {"a": 5.845, "b": 7.787, "c": 8.171, "alpha": 110.29, "beta": 96.7, "gamma": 93.79}, "sites": [["Cu", "1a", 0, 0, 0], ["Cu", "1a", 0.0041, 0.9939, 0.4927], ["Cu", "1a", 0.1417, 0.3638, 0.5403], ["Cu", "1a", 0.1596, 0.2383, 0.8424], ["Cu", "1a", 0.2097, 0.6884, 0.8803], ["Cu", "1a", 0.7821, 0.3193, 0.1132], ["Cu", "1a", 0.8424, 0.7455, 0.1375], ["Cu", "1a", 0.8672, 0.6244, 0.4482], ["W", "1a", 0.3359, 0.6301, 0.2602], ["W", "1a", 0.5034, 0.0728, 0.317], ["W", "1a", 0.5079, 0.9175, 0.6708], ["W", "1a", 0.6704, 0.3624, 0.7292], ["O", "1a", 0.1211, 0.5223, 0.3512], ["O", "1a", 0.1233, 0.66, 0.0847], ["O", "1a", 0.2601, 0.0737, 0.1627], ["O", "1a", 0.265, 0.81, 0.7274], ["O", "1a", 0.2913, 0.915, 0.4352], ["O", "1a", 0.4361, 0.2916, 0.5058], ["O", "1a", 0.4425, 0.1689, 0.7791], ["O", "1a", 0.4777, 0.4422, 0.1431], ["O", "1a", 0.5349, 0.5525, 0.8485], ["O", "1a", 0.5636, 0.8213, 0.2068], ["O", "1a", 0.5745, 0.6992, 0.4827], ["O", "1a", 0.7172, 0.0728, 0.5511], ["O", "1a", 0.745, 0.1781, 0.2568], ["O", "1a", 0.7477, 0.9216, 0.8297], ["O", "1a", 0.8824, 0.3263, 0.9013], ["O", "1a", 0.8875, 0.4671, 0.6375]]}}, "values": {"formation_energy_eV_per_atom": -1.488, "energy_above_hull_meV_per_atom": 54, "cohesive_energy_eV_per_atom": 5.36, "band_gap_eV": 1.3, "gap_is_direct": true, "least_direct_gap_eV": 1.3, "density_g_per_cm3": 7.1, "volume_Å3_per_atom": 12.52, "magnetic_order": "none", "formation_energy_with_spin_orbit_eV_per_atom": -1.48, "band_gap_with_spin_orbit_eV": 1.25, "least_direct_gap_with_spin_orbit_eV": 1.25, "dimensions_of_bonding": 3, "is_polar": false, "nearest_neighbours_Å": {"W–O": 1.74, "Cu–O": 1.84}, "neighbours": {"Cu1 and Cu2": "2 O at 1.84 to 1.88 Å (180° apart) and 4 Cu at 2.64 to 2.81 Å", "Cu3": "3 O (1 at 1.84, 1 at 1.85 and 1 at 2.32 Å, the nearest two 170° apart) and 2 Cu at 2.80 and 2.81 Å [CuO₃, with angles of 89, 94 and 170°]", "Cu4": "2 O at 1.85 and 1.86 Å (174° apart) and 3 Cu (1 at 2.77 and 2 at 2.81 Å)", "Cu5": "3 O (1 at 1.85, 1 at 1.87 and 1 at 2.16 Å, the nearest two 160° apart) and 1 Cu at 2.64 Å [CuO₃, with angles of 93, 103 and 160°]", "W1 and W2": "6 O at 1.74 to 2.26 Å [WO₆ octahedron, uneven bonds, angles 71 to 104°]", "O1": "2 Cu at 1.85 and 1.87 Å and 1 W at 1.87 Å", "O2": "1 W at 1.80 Å and 2 Cu at 1.84 and 2.32 Å", "O3 and O4": "1 W at 1.77 to 1.78 Å and 1 Cu at 1.84 to 1.85 Å (W–O–Cu 142 to 166°)", "O5": "1 Cu at 1.88 Å and 3 W (1 at 2.16, 1 at 2.19 and 1 at 2.26 Å)", "O6 and O7": "1 Cu at 1.85 to 1.86 Å and 2 W at 1.92 to 2.13 Å", "O8": "1 W at 1.74 Å and 1 Cu at 2.16 Å (W–O–Cu 155°)"}, "shortest_distances_of_other_pairs_Å": {"Cu–W": 3.22, "W–W": 3.32}, "lowest_mixture_of_other_formulas": [{"formula": "WO3", "space_group": "Pbcn", "share_of_atoms": 0.571, "formation_energy_eV_per_atom": -2.313, "structure_is_from": "the Materials Project"}, {"formula": "CuO", "space_group": "C2/c", "share_of_atoms": 0.286, "formation_energy_eV_per_atom": -0.771, "structure_is_from": "the Materials Project"}, {"formula": "Cu", "share_of_atoms": 0.143}], "energy_above_that_mixture_meV_per_atom": 54}, "measured": ["Measured on Cu2WO4 (P1): band gap 1.97 eV (powder, diffuse reflectance).", "Measured on Cu2WO4 (P1): volume 12.58 Å³/atom (diffraction)."], "notes_on_the_results": {"notes": ["DFT reaches this structure both by itself and after a learned potential has taken the relaxation's first steps. No distortion of lower symmetry was looked for, except any that an order of spins or orbitals brings, so the crystal may be unstable against one.", "The crystal's relaxation began in space group P1 with 28 atoms in the primitive cell, and ended within 0.03 Å of the higher symmetry of space group P-1.", "Through its 2 to 3 O, each Cu shares an edge with 0 to 1 Cu, and corners with 0 to 1 Cu (Cu–O–Cu 112°) and 2 to 6 W. Through its 6 O, W1 shares edges with 2 W, and corners with 8 Cu. Through its 6 O, W2 shares edges with 3 W, and corners with 6 Cu.", "Learned potentials relaxed some other structures of this formula and put them higher, and DFT didn't calculate them, so one may still be lower.", "No moments survive from a start with parallel spins.", "The band gap is direct, at a point near k = (0.06, 0.5, −0.04). Here k is in the reciprocal axes of the conventional cell."]}, "run_times": {"relaxation_and_ground_state": ["The learned potential PET-MAD, first guess at the structure, which DFT may not use (28 atoms): 22 s on 4 vCPUs (AMD EPYC).", "r²SCAN single point, 2 runs (28 atoms, 36 k-points, spin-polarised): 28 to 30 s each on 16 vCPUs (AMD EPYC).", "r²SCAN single point (28 atoms, 24 k-points): 21 s on 4 vCPUs (AMD EPYC).", "r²SCAN relaxation, 3 runs (28 atoms): from 24 s (24 k-points, 7 steps) to 42 s (36 k-points, 9 steps) on 16 vCPUs (AMD EPYC), summing to 97 s.", "r²SCAN single point with band energies, 3 runs (28 atoms, 36 k-points): from 11 s (bands at 15 k-points) to 24 s (bands at 114 k-points) on 16 vCPUs (AMD EPYC), summing to 51 s.", "r²SCAN+SOC single point with band energies (28 atoms, 24 k-points, bands at 14 k-points): 47 s on 16 vCPUs (AMD EPYC).", "Together these used 70 vCPU-minutes."]}}